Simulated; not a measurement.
{"formula": "Fe6IrPt5", "space_group": "Immm", "property": "plasma frequency and Fermi velocity", "method": {"name": "r²SCAN", "program": "The DFT code and BoltzTraP2 26.3.1", "known_error": "In our tests on 28 metals, its plasma frequencies missed the measured ones by 13% in the median and were mostly too high, most of all in the magnets Fe and FeSn, at 1.7 and 2.6 times the measured."}, "notes": ["BoltzTraP2 interpolated the bands from 560 irreducible k-points. The sums over the Fermi surface are at 300 K, without spin–orbit coupling. The plasma frequency is Drude's, unscreened. All electrons are taken to have one mean free path λ, which isn't calculated. Correlations that make electrons heavier are left out.", "These are the figures of the magnetic order that is given, and can change much with that order.", "The remaining notes are on the crystal's structure and ground state.", "r²SCAN puts the magnetic metals Cr, Fe and Co too low in energy beside many of their compounds, so one that has been made can seem unstable, most of all where that element is among its competing phases.", "r²SCAN can give a metal moments that are too large, or that the real one lacks, and can choose the wrong order."], "structure": {"cell": {"a": 3.927, "b": 7.166, "c": 11.784}, "sites": [["Fe", "4g", 0, 0.2451, 0], ["Fe", "8l", 0, 0.2524, 0.3346], ["Ir", "2b", 0, 0.5, 0.5], ["Pt", "2c", 0.5, 0.5, 0], ["Pt", "4i", 0, 0, 0.167], ["Pt", "4j", 0.5, 0, 0.3339]], "relaxed_in": "r²SCAN", "starting_structure": "a calculated one from the Alexandria database"}, "values": {"plasma_frequency_eV": 3.37, "rms_fermi_velocity_1e5_m_per_s": 4.1, "resistivity_times_mean_free_path_1e-16_ohm_m2": 18.9, "lowest_plasma_frequency_eV": 2.68, "highest_plasma_frequency_eV": 4.37, "resistivity_times_mean_free_path_along_best_axis_1e-16_ohm_m2": 11.2, "resistivity_times_mean_free_path_along_worst_axis_1e-16_ohm_m2": 30.4}, "ground_state": {"method": "r²SCAN", "program": "dft", "energy_above_hull_meV_per_atom": 13, "magnetic_order": "antiferromagnetic"}, "notes_on_the_results": {"notes": ["The plasma frequency is 4.37 eV along b, 2.78 along a and 2.68 along c, with a root mean square of 3.37. On their own k-mesh, these sums have 0.36 states per eV and atom at the Fermi level.", "The resistivity times λ is 11.2 × 10⁻¹⁶ Ω m² along b, 27.4 along a and 30.4 along c, with a harmonic mean of 18.9."]}, "run_times": {"this_property": ["r²SCAN single point with band energies, 6 runs (12 atoms, 640 k-points, spin-polarised): from 40 s (bands at 93 k-points) to 89 s (bands at 320 k-points) on 16 vCPUs (AMD EPYC), summing to 6.7 min.", "BoltzTraP2, band interpolation and Boltzmann transport, 3 runs (12 atoms, 16 bands): from 8 s (93 irreducible k-points) to 9 s (560 irreducible k-points) on 4 vCPUs (AMD EPYC), summing to 25 s.", "Together these used 1.8 vCPU-hours."]}}